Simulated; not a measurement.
{"formula": "Zr2NiGa2", "space_group": "C2/m", "property": "plasma frequency and Fermi velocity", "method": {"name": "r²SCAN", "program": "The DFT code and BoltzTraP2 26.3.1", "known_error": "In our tests on 28 metals, its plasma frequencies missed the measured ones by 13% in the median and were mostly too high, most of all in the magnets Fe and FeSn, at 1.7 and 2.6 times the measured."}, "notes": ["BoltzTraP2 interpolated the bands from 907 irreducible k-points. The sums over the Fermi surface are at 300 K, without spin–orbit coupling. The plasma frequency is Drude's, unscreened. All electrons are taken to have one mean free path λ, which isn't calculated. Correlations that make electrons heavier are left out.", "These are the figures of the magnetic order that is given, and can change much with that order."], "caution": "The crystal's structure or ground state is in some doubt; see the notes after the results.", "values": {"plasma_frequency_eV": 2.96, "rms_fermi_velocity_1e5_m_per_s": 2.75, "resistivity_times_mean_free_path_1e-16_ohm_m2": 17.7, "lowest_plasma_frequency_eV": 2.36, "highest_plasma_frequency_eV": 3.27, "resistivity_times_mean_free_path_along_best_axis_1e-16_ohm_m2": 15.1, "resistivity_times_mean_free_path_along_worst_axis_1e-16_ohm_m2": 25.0, "spin_polarisation_of_current_percent": 19}, "structure": {"cell": {"a": 9.947, "b": 4.004, "c": 9.685, "beta": 116.93}, "sites": [["Zr", "4i", 0.0011, 0, 0.3253], ["Zr", "4i", 0.1854, 0, 0.1091], ["Ni", "4i", 0.2807, 0, 0.6591], ["Ga", "4i", 0.3512, 0, 0.4405], ["Ga", "4i", 0.4744, 0, 0.1169]], "relaxed_in": "r²SCAN", "starting_structure": "a calculated one from the Alexandria database"}, "ground_state": {"method": "r²SCAN", "program": "dft", "energy_above_hull_meV_per_atom": 51, "magnetic_order": "ferromagnetic", "kind_of_order_is_decided_in_this_method": false}, "notes_on_the_results": {"notes": ["The plasma frequency is 3.27 eV along b, 3.17 at 17° from a and 2.36 at 17° from the normal to the ab plane, with a root mean square of 2.96.", "The resistivity times λ is 15.1 × 10⁻¹⁶ Ω m² along b, 15.7 at 16° from a and 25.0 at 16° from the normal to the ab plane, with a harmonic mean of 17.7.", "The mean plasma frequency is 2.28 eV for the majority spin and 1.89 eV for the minority spin, which add in squares. In these sums the two spins have 0.27 and 0.49 states per eV and atom, with root-mean-square velocities of 3.55 and 2.19 × 10⁵ m/s. With one relaxation time, the current's spin polarisation is 19%, in favour of the majority spin.", "The remaining notes are on the crystal's structure and ground state.", "The magnetic order is undecided, since the lowest states are too close to rank with confidence. DFT often gives a metal weak moments that the real one lacks, so this one's may not be real."]}, "run_times": {"this_property": ["r²SCAN single point with band energies, 6 runs (10 atoms, 540 k-points, spin-polarised): from 49 s (bands at 326 k-points) to 93 s (bands at 454 k-points) on 16 vCPUs (Intel Xeon), summing to 6.5 min.", "BoltzTraP2, band interpolation and Boltzmann transport, 3 runs (10 atoms): from 5 s (16 bands, 134 irreducible k-points) to 13 s (17 bands, 907 irreducible k-points) on 4 vCPUs (AMD EPYC), summing to 23 s.", "Together these used 1.8 vCPU-hours."]}}